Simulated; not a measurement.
{"formula": "BaMnAsF", "space_group": "P4/nmm", "property": "vacancy", "of": {"defect": "F vacancy", "charge": 0}, "method": {"name": "r²SCAN supercell, relaxed in a fixed cell", "program": "dft", "known_error": "In 25 pure metals the vacancy's energy was 0.3 eV from the measured one on average and up to 1.1 eV off, and five vacancies other than O's in compounds with a gap were 0.2 to 1.1 eV too low; no alloy or metallic compound was checked, and of magnetic compounds only two oxides, whose O vacancies were 0.3 and 0.9 eV too high."}, "notes": ["It is in an antiferromagnetic supercell of 64 atoms that repeats every 12.1 Å.", "In the compound the chemical potential of F is at most its element's, and wherever it is lower, the vacancy costs less by as much.", "Only the neutral defect was calculated, though in a crystal with a gap a charged one may cost less.", "The remaining notes are on the crystal's structure and ground state.", "r²SCAN can choose the wrong magnetic order, or give one to a crystal that really has none."], "caution": "Some of these results are doubtful; see the notes after them.", "values": {"formation_energy_with_its_atom_put_in_its_element_eV": 6.49, "the_same_with_no_atom_moved_eV": 6.52, "element_as": "F₂ molecules", "change_of_net_moment_muB": 1.0}, "structure": {"origin_choice": 2, "cell": {"a": 4.266, "c": 9.606}, "sites": [["Ba", "2c", 0.25, 0.25, 0.3391], ["Mn", "2a", 0.75, 0.25, 0], ["As", "2c", 0.25, 0.25, 0.8492], ["F", "2b", 0.75, 0.25, 0.5]], "relaxed_in": "r²SCAN", "starting_structure": "a calculated one from the Open Quantum Materials Database"}, "ground_state": {"method": "r²SCAN", "program": "dft", "energy_above_hull_meV_per_atom": 0, "magnetic_order": "antiferromagnetic"}, "notes_on_the_results": {"notes": ["Relaxing moves the nearest atoms: 4 Ba by 0.06 Å outwards; 4 F by 0.02 Å inwards.", "The crystal's gap in r²SCAN is 1.30 eV, and the vacancy leaves 1.0 electrons in it, about 0.9 eV above the valence band.", "A learned potential (PET-OMat) gave DFT its first guess. It finds the crystal itself ready to distort, which may be its own error, so it didn't look for other minima, and one may be lower.", "The remaining notes are on the crystal's structure and ground state.", "Without a U, the gap in r²SCAN of a compound with moments on an open d shell can be several times too narrow."]}, "run_times": {"this_property": ["The learned potential PET-OMat, relaxations of a supercell with a vacancy (63 atoms, 1 defect position): 50 s on 16 vCPUs (Intel Xeon).", "r²SCAN relaxation in a fixed cell, 2 runs (9 k-points, spin-polarised): 49 s (64 atoms, 4 steps) and 61 s (63 atoms, 5 steps) on 16 vCPUs (AMD EPYC).", "r²SCAN single point, 2 runs (8 atoms, spin-polarised): 13 s (72 k-points) and 16 s (128 k-points) on 4 vCPUs (AMD EPYC).", "r²SCAN single point, 2 runs (63 atoms, spin-polarised): 37 s (9 k-points) and 41 s (16 k-points) on 16 vCPUs (AMD EPYC).", "Together these used 65 vCPU-minutes.", "Its runs, timed or not, include those on the perfect crystal, but not any shared ones behind its element's energy."]}}